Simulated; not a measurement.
{"formula": "MgF2", "space_group": "P4_2/mnm", "property": "a dopant's or impurity's charge states, levels and formation energy", "of": {"defect": "Br on F's site"}, "series": ["Guests on F's site in MgF2 (P4_2/mnm)", "Br on F's site in different crystals"], "results": {"r²SCAN": {"method": {"name": "r²SCAN supercell at one k-point, searched from several starting structures in PBEsol, corrected for its size, and set against HSE06's band edges, with the energies of the states that are stable or nearly so from a larger supercell of 192 atoms", "program": "VASP 6.6.1 for the supercells and the alignment of the band edges, and our DFT code for the host's permittivities, gap in HSE06 and competing phases, with our own scripts for the search, the relaxations and the size correction", "known_error": "As it's run here, against 16 measured levels of s and p elements on a site (12 in Si or Ge), this method was 0.09 eV off on average, or 7% of the gap (34% at worst), where guessing mid-gap is 31% off. That passed our mark. It gave no value for 2 more. The tests of the method as it's run here weren't blind: the calculation, and our rules for which values count, were refined after results on those cases had been seen, though nothing was fitted to them. Formation energies were checked only for 8 interstitial 3d metals in Si, and were 0.43 eV (16%) from measured ones on average, and mostly too low.", "formation_energies": "They are VASP's, all lowered by 0.03 eV, which is our DFT code's difference from it on single points at a charge of 0, each with its own elements. That is because VASP's PAW files here are lighter. At a charge of +4 the shifted energy still lies about 0.23 eV above our DFT code's."}, "values": {"host_band_gap_in_HSE06_eV": 9.47, "stable_charges": [4, 3, 2, 1, 0], "transition_levels": [{"charges": "+4/+3", "above_valence_band_eV": 0.54, "below_conduction_band_eV": 8.93}, {"charges": "+3/+2", "above_valence_band_eV": 0.76, "below_conduction_band_eV": 8.71}, {"charges": "+2/+1", "above_valence_band_eV": 1.7, "below_conduction_band_eV": 7.76}, {"charges": "+1/0", "above_valence_band_eV": 2.36, "below_conduction_band_eV": 7.11}], "formation_energy_with_fermi_level_at_valence_band_top_eV": {"+4": -2.98, "+3": -2.44, "+2": -1.68, "+1": 0.02, "0": 2.38}, "formation_energy_with_fermi_level_in_mid_gap_eV": 2.38, "growth_for_these_energies": {"favours_the_defect": "most", "chemical_potentials_from_elements_at_0_K_eV": {"Br": -2.57, "F": -5.76}, "in_equilibrium_with": ["solid MgBr₂ from the Materials Project"]}, "unpaired_electrons": {"+4": 0, "+3": 1, "+2": 0, "+1": 1, "0": 0}, "capture_of_a_carrier": {"charge_before": 1, "captures": "electron", "zero_phonon_line_eV": 7.11, "relaxation_energy_eV": 1.38, "mean_phonon_energy_meV": 58, "huang_rhys_factor": 23.9, "classical_barrier_to_nonradiative_capture_eV": 5.97, "emission_peak_if_radiative_eV": 5.73, "emission_width_at_300_K_eV": 0.74}}, "bader_charges": {"method": "Bader's partition of r²SCAN's density in our DFT code, on VASP's structures and spins, in units of e. They are usually much smaller than formal charges.", "by_the_cell's_charge": {"+4": {"guest": 1.6, "atom_that_it_replaces": -0.9, "nearest_neighbours": [{"element": "F", "count": 4, "mean_charge": -0.63, "in_the_perfect_crystal": -0.9}]}, "+3": {"guest": 1.03, "atom_that_it_replaces": -0.9, "nearest_neighbours": [{"element": "F", "count": 2, "mean_charge": -0.61, "in_the_perfect_crystal": -0.9}]}, "+2": {"guest": 0.47, "atom_that_it_replaces": -0.9, "nearest_neighbours": [{"element": "F", "count": 2, "mean_charge": -0.69, "in_the_perfect_crystal": -0.9}]}, "+1": {"guest": -0.09, "atom_that_it_replaces": -0.9, "nearest_neighbours": [{"element": "Mg", "count": 3, "mean_charge": 1.78, "in_the_perfect_crystal": 1.8}, {"element": "F", "count": 7, "mean_charge": -0.89, "in_the_perfect_crystal": -0.9}]}, "0": {"guest": -0.78, "atom_that_it_replaces": -0.9, "nearest_neighbours": [{"element": "Mg", "count": 3, "mean_charge": 1.78, "in_the_perfect_crystal": 1.8}, {"element": "F", "count": 1, "mean_charge": -0.9, "in_the_perfect_crystal": -0.9}]}}}, "second_code": {"method": "Our DFT code repeated the stable states in r²SCAN as single points on VASP's structures and spins, with its own PAW files and its own energies of the elements. It then searched each for a lower electronic state, with the spin free and the atoms held. The structures, the band edges, any change in a larger supercell and any hydrogen-like estimate are taken from the first calculation, so those aren't checked.", "levels_above_valence_band": {"(+4/+3)": {"VASP_eV": 0.54, "dft_eV": 0.62, "difference_as_percent_of_the_gap": 0.8}, "(+3/+2)": {"VASP_eV": 0.76, "dft_eV": 0.79, "difference_as_percent_of_the_gap": 0.3}, "(+2/+1)": {"VASP_eV": 1.7, "dft_eV": 1.82, "difference_as_percent_of_the_gap": 1.2}, "(+1/0)": {"VASP_eV": 2.36, "dft_eV": 2.36, "difference_as_percent_of_the_gap": 0.1}}, "formation_energy_from_the_elements_in_mid_gap": {"VASP_eV": 5.6, "dft_eV": 5.57, "difference_as_percent": -0.6}, "search_by_charge": {"+4": "It found no state more than 0.05 eV lower.", "+3": "It found no state more than 0.05 eV lower.", "+2": "It found no state more than 0.05 eV lower.", "+1": "It found no state more than 0.05 eV lower.", "0": "It found no state more than 0.05 eV lower."}}, "g0w0": {"method": "Our DFT code ran G₀W₀ from r²SCAN, without spin–orbit coupling, on the host's own cell, with a k-mesh of 5×3×3, and on the defect's closed shells, with the supercell's 78 sites and one k-point. A closed shell's quasiparticle gives the level with the atoms held, and our own code corrects that for the cell's size, taking its charge as a point. VASP's energy of the relaxation that follows is added where an electron leaves, and subtracted where one arrives. A level that takes several electrons at once is the mean of its steps. These levels weren't converged in the cell's size or checked against measurements, and a d or f level can depend strongly on the functional from which G₀W₀ starts.", "host's_gap_eV": 12.54, "levels": {"(+4/+3)": {"r²SCAN's_level_as_percent_of_HSE06's_gap": 6, "G₀W₀'s_level_above_its_valence_band_eV": 2.05, "as_percent_of_its_gap": 16, "steps": [{"from_charge": 4, "to_charge": 3, "G₀W₀'s_level_with_the_atoms_held_eV": 5.94, "r²SCAN's_relaxation_energy_eV": 3.6, "change_in_a_larger_supercell_eV": -0.28}]}, "(+3/+2)": {"r²SCAN's_level_as_percent_of_HSE06's_gap": 8, "G₀W₀'s_level_above_its_valence_band_eV": 1.83, "as_percent_of_its_gap": 15, "steps": [{"from_charge": 2, "to_charge": 3, "G₀W₀'s_level_with_the_atoms_held_eV": 0.61, "r²SCAN's_relaxation_energy_eV": 1.26, "change_in_a_larger_supercell_eV": -0.04}]}, "(+2/+1)": {"r²SCAN's_level_as_percent_of_HSE06's_gap": 18, "G₀W₀'s_level_above_its_valence_band_eV": 3.4, "as_percent_of_its_gap": 27, "steps": [{"from_charge": 2, "to_charge": 1, "G₀W₀'s_level_with_the_atoms_held_eV": 8.76, "r²SCAN's_relaxation_energy_eV": 5.1, "change_in_a_larger_supercell_eV": -0.26}]}, "(+1/0)": {"r²SCAN's_level_as_percent_of_HSE06's_gap": 25, "G₀W₀'s_level_above_its_valence_band_eV": 3.98, "as_percent_of_its_gap": 32, "steps": [{"from_charge": 0, "to_charge": 1, "G₀W₀'s_level_with_the_atoms_held_eV": 2.8, "r²SCAN's_relaxation_energy_eV": 1.22, "change_in_a_larger_supercell_eV": -0.04}]}}}}, "HSE06": {"method": {"name": "HSE06 supercell at one k-point, with the atoms relaxed from where r²SCAN left them after a search in PBEsol, and also from where the other hybrid did, and corrected for its size, with r²SCAN's changes of energy in a larger supercell of 192 atoms", "program": "Our DFT code, after the semilocal runs in VASP 6.6.1, with our own scripts for the search, the relaxations and the size correction", "known_error": "As it's run here, against 18 measured levels of s and p elements on a site (13 in Si or Ge), this method was 0.08 eV off on average, or 9% of the gap (36% at worst), and mostly too high, where guessing mid-gap is 32% off. That passed our mark. The tests of the method as it's run here weren't blind: the calculation, and our rules for which values count, were refined after results on those cases had been seen, though nothing was fitted to them."}, "values": {"host_band_gap_eV": 9.47, "stable_charges": [4, 3, 2, 1, 0], "transition_levels": [{"charges": "+4/+3", "above_valence_band_eV": 0.7, "below_conduction_band_eV": 8.76}, {"charges": "+3/+2", "above_valence_band_eV": 0.72, "below_conduction_band_eV": 8.75}, {"charges": "+2/+1", "above_valence_band_eV": 1.96, "below_conduction_band_eV": 7.51}, {"charges": "+1/0", "above_valence_band_eV": 2.31, "below_conduction_band_eV": 7.15}], "capture_of_a_carrier": {"charge_before": 1, "captures": "electron", "zero_phonon_line_eV": 7.15, "relaxation_energy_eV": 1.46, "mean_phonon_energy_meV": 57, "huang_rhys_factor": 25.6, "classical_barrier_to_nonradiative_capture_eV": 5.54, "emission_peak_if_radiative_eV": 5.69, "emission_width_at_300_K_eV": 0.76}}}, "DD-RSH-CAM": {"method": {"name": "DD-RSH-CAM supercell at one k-point, with the atoms relaxed from where r²SCAN left them after a search in PBEsol, and corrected for its size, with r²SCAN's changes of energy in a larger supercell of 192 atoms", "program": "Our DFT code, after the semilocal runs in VASP 6.6.1, with our own scripts for the search, the relaxations and the size correction", "known_error": "As it's run here, against 16 measured levels of s and p elements on a site (13 in Si or Ge), this method was 0.10 eV off on average, or 10% of the gap (42% at worst), and mostly too high, where guessing mid-gap is 31% off. That passed our mark. It gave no value for 2 more. The tests of the method as it's run here weren't blind: the calculation, and our rules for which values count, were refined after results on those cases had been seen, though nothing was fitted to them."}, "values": {"host_band_gap_eV": 14.21, "stable_charges": [5, 4, 2, 1, 0], "further_charges_may_be_stable": true, "transition_levels": [{"charges": "+5/+4", "above_valence_band_eV": 1.43, "below_conduction_band_eV": 12.79}, {"charges": "+4/+2", "above_valence_band_eV": 3.73, "below_conduction_band_eV": 10.48}, {"charges": "+2/+1", "above_valence_band_eV": 5.18, "below_conduction_band_eV": 9.04}, {"charges": "+1/0", "above_valence_band_eV": 5.41, "below_conduction_band_eV": 8.8}], "capture_of_a_carrier": {"charge_before": 1, "captures": "electron", "zero_phonon_line_eV": 8.8, "relaxation_energy_eV": 1.54, "mean_phonon_energy_meV": 60, "huang_rhys_factor": 25.9, "classical_barrier_to_nonradiative_capture_eV": 8.55, "emission_peak_if_radiative_eV": 7.26, "emission_width_at_300_K_eV": 0.79}}}}, "agreement": "The functionals r²SCAN, HSE06 and DD-RSH-CAM agree that this defect can turn positive (a donor level), but not on its charges: in r²SCAN and HSE06 it is stable at a charge of +4, +3, +2, +1 and 0; in DD-RSH-CAM at +5, +4, +2, +1 and 0. A level counts here however deep it is, and needn't dope the crystal. Further charges may be stable in DD-RSH-CAM. Of the levels that can be compared, (+2/+1) differs most: r²SCAN, HSE06 and DD-RSH-CAM put it 18%, 21% and 36% of the way up their gaps, and differ by 18% of the gap. These results aren't independent: the hybrids start from r²SCAN's structures and spins, or from each other's, and try no other charge, and r²SCAN takes HSE06's band edges.", "formation_energy_from_the_elements_in_mid_gap": {"about": "The guest comes from its element at 0 K, and any atom that it replaces returns to its own, so no compound limits their chemical potentials. The Fermi level is in the middle of HSE06's gap, and each method has its own lowest charge there. The elements have r²SCAN's structures and magnetic orders in each method, but for weak moments and moves worth under 0.05 eV, and any change that r²SCAN found in a larger supercell is added in each. Unless it's noted otherwise, the r²SCAN and rev-vdW-DF2 values are VASP's, shifted by our DFT code's difference from it on single points in r²SCAN. The HSE06 value comes from the same code and supercells as its levels, with no dispersion forces. The rev-vdW-DF2 value comes from single points in VASP on r²SCAN's structures and spins, at each charge within 0.5 eV of the lowest in r²SCAN. HSE06's and rev-vdW-DF2's formation energies haven't been checked against measurements.", "r²SCAN": {"program": "VASP, shifted towards our DFT code", "charge": 0, "energy_eV": 5.57}, "HSE06": {"program": "our DFT code", "charge": 0, "energy_eV": 5.55, "by_charge_with_fermi_level_at_valence_band_top_eV": {"+4": -0.15, "+3": 0.56, "+2": 1.27, "+1": 3.24, "0": 5.55}}, "rev-vdW-DF2": {"program": "VASP, shifted towards our DFT code", "charge": 0, "energy_eV": 5.7}, "agreement": {"on_the_sign": "they agree", "spread_eV": 0.15, "spread_as_percent_of_the_mean_size": 3}}, "explaining_quantities": {"about": "These are for the first supercell, and the charges that came out stable, except those whose energy is only an estimate. Each functional relaxes from the last one's structure, and stops once it's predicted to gain under 8 meV more (16 in r²SCAN, after its first step), so distances may be a few hundredths of an Å off its own minimum, or still the last one's. One k-point can split bonds that should be equal, by as much as 6% for a soft centre in a narrow gap, and so a splitting of that size doesn't show a real distortion. A guest's move off its site may be false too. Orbitals are Kohn–Sham ones at the supercell's one k-point, which misses the band edges, and count from that functional's own valence-band top with no correction for the cell's charge, so they aren't transition levels. The nearest atoms needn't all be bonded.", "host_band_edges_on_r²SCAN's_structure_with_the_mean_potentials_aligned": {"r²SCAN": {"valence_band_top_eV": 0.0, "conduction_band_bottom_eV": 8.05}, "HSE06": {"valence_band_top_eV": -1.13, "conduction_band_bottom_eV": 8.34}}, "host_static_permittivity_in_r²SCAN_principal_values": [4.6, 5.4, 5.4], "r²SCAN": {"moments_and_shares": "within VASP's atomic spheres", "nearest_atoms_of_the_replaced_atom_Å": {"Mg": [1.98, 1.99, 1.99]}, "by_charge": {"+4": {"nearest_atoms_Å": {"F": [1.83, 1.93, 1.95, 1.98]}, "guest_off_its_site_Å": 1.38, "largest_move_of_a_host_atom_Å": 2.46, "the_cell's_moment_μB": 0, "highest_filled_orbital": {"eV": 0.63, "percent_on_the_guest": 52}, "lowest_empty_orbital": {"eV": 3.93, "percent_on_the_guest": 55}}, "+3": {"nearest_atoms_Å": {"F": [1.84, 1.93, 2.53]}, "guest_off_its_site_Å": 2.09, "largest_move_of_a_host_atom_Å": 2.02, "the_cell's_moment_μB": 1, "moment_on_the_guest_μB": 0.53, "highest_filled_orbital": {"eV": 0.12, "percent_on_the_guest": 51}, "lowest_empty_orbital": {"eV": 1.46, "percent_on_the_guest": 60}}, "+2": {"nearest_atoms_Å": {"F": [1.88, 1.99, 2.8]}, "guest_off_its_site_Å": 2.08, "largest_move_of_a_host_atom_Å": 1.86, "the_cell's_moment_μB": 0, "highest_filled_orbital": {"eV": 1.24, "percent_on_the_guest": 63}, "lowest_empty_orbital": {"eV": 5.22, "percent_on_the_guest": 57}}, "+1": {"nearest_atoms_Å": {"Mg": [2.38, 2.48, 2.48], "F": [2.8, 2.81, 2.81, 2.83, 2.84, 2.87, 2.87, 2.91, 2.91]}, "guest_off_its_site_Å": 0.12, "largest_move_of_a_host_atom_Å": 0.52, "the_cell's_moment_μB": 1, "moment_on_the_guest_μB": 0.59, "highest_filled_orbital": {"eV": 0.41, "percent_on_the_guest": 55}, "lowest_empty_orbital": {"eV": 1.41, "percent_on_the_guest": 73}}, "0": {"no_atom_moved_in_this_functional": true, "nearest_atoms_Å": {"Mg": [2.33, 2.38, 2.38], "F": [2.81, 2.9]}, "guest_off_its_site_Å": 0.12, "largest_move_of_a_host_atom_Å": 0.46, "the_cell's_moment_μB": 0, "highest_filled_orbital": {"eV": 2.03, "percent_on_the_guest": 79}, "lowest_empty_orbital": {"eV": 8.7, "percent_on_the_guest": 2}}}}, "HSE06": {"moments_and_shares": "Hirshfeld's and Voronoi's, in our DFT code", "nearest_atoms_of_the_replaced_atom_Å": {"Mg": [1.98, 1.99, 1.99]}, "by_charge": {"+4": {"nearest_atoms_Å": {"F": [1.82, 1.9, 1.91, 1.96]}, "guest_off_its_site_Å": 1.39, "largest_move_of_a_host_atom_Å": 2.49, "the_cell's_moment_μB": 0, "highest_filled_orbital": {"eV": 0.98, "percent_on_the_guest": 53}, "lowest_empty_orbital": {"eV": 5.99, "percent_on_the_guest": 49}}, "+3": {"nearest_atoms_Å": {"F": [1.81, 1.9, 2.53]}, "guest_off_its_site_Å": 2.12, "largest_move_of_a_host_atom_Å": 2.03, "the_cell's_moment_μB": 1, "moment_on_the_guest_μB": 0.64, "highest_filled_orbital": {"eV": 0.56, "percent_on_the_guest": 57}, "lowest_empty_orbital": {"eV": 3.06, "percent_on_the_guest": 61}}, "+2": {"nearest_atoms_Å": {"F": [1.87, 1.97, 2.78]}, "guest_off_its_site_Å": 2.11, "largest_move_of_a_host_atom_Å": 1.86, "the_cell's_moment_μB": 0, "highest_filled_orbital": {"eV": 1.71, "percent_on_the_guest": 64}, "lowest_empty_orbital": {"eV": 7.25, "percent_on_the_guest": 52}}, "+1": {"nearest_atoms_Å": {"Mg": [2.39, 2.48, 2.48], "F": [2.78, 2.81, 2.81, 2.83, 2.84, 2.86, 2.86, 2.89, 2.9]}, "guest_off_its_site_Å": 0.11, "largest_move_of_a_host_atom_Å": 0.52, "the_cell's_moment_μB": 1, "moment_on_the_guest_μB": 0.78, "highest_filled_orbital": {"eV": 0.8, "percent_on_the_guest": 58}, "lowest_empty_orbital": {"eV": 2.98, "percent_on_the_guest": 75}}, "0": {"no_atom_moved_in_this_functional": true, "nearest_atoms_Å": {"Mg": [2.33, 2.38, 2.38], "F": [2.81, 2.9]}, "guest_off_its_site_Å": 0.12, "largest_move_of_a_host_atom_Å": 0.46, "the_cell's_moment_μB": 0, "highest_filled_orbital": {"eV": 2.55, "percent_on_the_guest": 76}, "lowest_empty_orbital": {"eV": 10.13, "percent_on_the_guest": 1}}}}, "DD-RSH-CAM": {"moments_and_shares": "Hirshfeld's and Voronoi's, in our DFT code", "nearest_atoms_of_the_replaced_atom_Å": {"Mg": [1.99, 1.99, 1.99]}, "by_charge": {"+5": {"nearest_atoms_Å": {"F": [1.72, 1.77, 1.78, 1.78]}, "guest_off_its_site_Å": 1.42, "largest_move_of_a_host_atom_Å": 2.65, "the_cell's_moment_μB": 1, "moment_on_the_guest_μB": 0.48, "highest_filled_orbital": {"eV": 0.72, "percent_on_the_guest": 43}, "lowest_empty_orbital": {"eV": 7.8, "percent_on_the_guest": 49}}, "+4": {"nearest_atoms_Å": {"F": [1.77, 1.77, 1.88, 2.01]}, "guest_off_its_site_Å": 1.42, "largest_move_of_a_host_atom_Å": 2.57, "the_cell's_moment_μB": 0, "highest_filled_orbital": {"eV": 1.88, "percent_on_the_guest": 60}, "lowest_empty_orbital": {"eV": 11.72, "percent_on_the_guest": 49}}, "+2": {"nearest_atoms_Å": {"F": [1.82, 1.94, 2.79]}, "guest_off_its_site_Å": 2.13, "largest_move_of_a_host_atom_Å": 1.87, "the_cell's_moment_μB": 0, "highest_filled_orbital": {"eV": 2.84, "percent_on_the_guest": 70}, "lowest_empty_orbital": {"eV": 12.75, "percent_on_the_guest": 50}}, "+1": {"nearest_atoms_Å": {"Mg": [2.41, 2.49, 2.49], "F": [2.78, 2.81, 2.82, 2.83, 2.84, 2.88, 2.88, 2.9, 2.9]}, "guest_off_its_site_Å": 0.12, "largest_move_of_a_host_atom_Å": 0.54, "the_cell's_moment_μB": 1, "moment_on_the_guest_μB": 0.85, "highest_filled_orbital": {"eV": 1.71, "percent_on_the_guest": 68}, "lowest_empty_orbital": {"eV": 7.81, "percent_on_the_guest": 80}}, "0": {"nearest_atoms_Å": {"Mg": [2.33, 2.38, 2.38], "F": [2.81]}, "guest_off_its_site_Å": 0.12, "largest_move_of_a_host_atom_Å": 0.45, "the_cell's_moment_μB": 0, "highest_filled_orbital": {"eV": 3.83, "percent_on_the_guest": 80}, "lowest_empty_orbital": {"eV": 14.89, "percent_on_the_guest": 1}}}}}, "structure": {"host": {"relaxed_in": "r²SCAN", "relaxed_by": "our DFT code", "cell": {"a": 4.619, "c": 3.045}, "sites": [["Mg", "2a", 0, 0, 0], ["F", "4f", 0.303, 0.303, 0]], "starting_structure": "a measured one from the Crystallography Open Database"}, "defect_in_r²SCAN": {"supercell_vectors_Å": [[9.239, 0.0, -3.045], [0.0, 4.619, -9.134], [4.619, 9.239, 0.0]], "the_16_nearest_atoms_from_the_guest_by_charge_Å": {"+4": [["F", 0.13, -0.34, -1.8], ["F", -0.11, -0.09, 1.92], ["F", -0.07, -1.93, 0.26], ["F", -0.15, 1.97, 0.09], ["F", -2.57, -0.88, 0.38], ["F", 2.55, -0.99, 0.14], ["Mg", -1.44, -1.77, 1.82], ["F", 2.25, 1.55, -1.37], ["F", -2.5, 1.47, -1.28], ["F", 2.24, 1.54, 1.69], ["Mg", 3.12, 0.78, 0.16], ["Mg", 1.28, 0.82, -2.96], ["F", -2.46, 1.51, 1.71], ["Mg", -1.24, 2.97, -1.44], ["Mg", 1.26, 0.78, 3.26], ["F", -0.2, 2.13, -2.87]], "+3": [["F", 0.19, 1.67, -0.76], ["F", 0.34, -1.32, 1.37], ["F", -2.0, -1.54, -0.21], ["F", 2.23, 0.73, 1.18], ["F", -2.51, 0.83, 1.22], ["F", -0.2, 1.28, 2.7], ["Mg", -1.28, 2.37, 1.36], ["F", -2.38, 0.75, -1.71], ["F", 2.34, 0.71, -1.82], ["F", 2.53, -1.78, -0.3], ["Mg", 1.31, -0.07, 2.84], ["Mg", -1.17, -2.7, 1.28], ["Mg", 3.23, -0.08, -0.3], ["F", -0.18, -3.28, -0.33], ["Mg", -1.28, 2.36, -1.97], ["Mg", -1.28, -2.63, -1.8]], "+2": [["F", -0.1, 1.71, -0.78], ["F", 0.19, -1.4, 1.4], ["F", 2.28, 0.81, 1.4], ["F", -2.37, -1.66, -0.23], ["Mg", 2.91, 0.01, -0.24], ["Mg", -1.37, 2.29, 1.28], ["F", 2.18, 0.76, -1.87], ["Mg", 1.13, -0.08, 2.78], ["F", 2.42, -1.76, -0.3], ["F", -2.67, 0.81, 1.19], ["F", -0.35, 1.3, 2.73], ["Mg", -1.36, -2.64, 1.24], ["F", -2.62, 0.78, -1.78], ["F", -0.35, -3.26, -0.35], ["Mg", -1.47, 2.37, -1.98], ["Mg", -1.48, -2.58, -1.77]], "+1": [["Mg", -1.68, -1.68, 0.0], ["Mg", 1.27, 1.25, 1.73], ["Mg", 1.27, 1.25, -1.73], ["F", 1.99, 1.96, 0.0], ["F", -0.49, -2.32, -1.49], ["F", -0.51, -2.32, 1.5], ["F", -2.34, -0.54, -1.5], ["F", -2.35, -0.54, 1.51], ["F", -0.34, 2.41, -1.53], ["F", -0.34, 2.41, 1.54], ["F", 2.45, -0.32, 1.53], ["F", 2.45, -0.33, -1.53], ["F", 0.14, 0.12, 3.04], ["F", 0.16, 0.14, -3.05], ["F", -2.65, 1.81, 0.0], ["F", 1.87, -2.62, -0.01]], "0": [["Mg", -1.62, -1.67, 0.0], ["Mg", 1.22, 1.17, 1.68], ["Mg", 1.22, 1.17, -1.68], ["F", 2.02, 1.96, 0.0], ["F", -2.38, -0.61, -1.54], ["F", -2.39, -0.61, 1.54], ["F", -0.53, -2.43, -1.53], ["F", -0.54, -2.42, 1.54], ["F", -0.28, 2.47, -1.59], ["F", -0.29, 2.47, 1.6], ["F", 2.53, -0.33, -1.57], ["F", 2.53, -0.32, 1.59], ["F", 0.13, 0.09, 3.07], ["F", 0.15, 0.1, -3.07], ["F", -2.68, 1.82, 0.01], ["F", 1.91, -2.7, 0.0]]}}}, "notes": {"on all the methods": ["Charges from +6 to −2 were calculated, in a supercell of 78 atoms whose images lie 9.7 Å apart. There, at one mean-value k-point, away from Γ, VASP relaxed 100 defect structures with PBEsol, and then, with r²SCAN, the best at each charge that the defect held. A relaxation stops, often at its first step in the second functional, once it is predicted to gain under 4 meV more in the first or 8 meV in the second (16 after its first step), and that gain is counted. One that runs out of steps may have up to 50 meV left. The size correction (after Kumagai and Oba) uses a static permittivity of 4.6 to 5.4 by axis. Of the structures in PBEsol, 44 began from random distortions, at charges of +4, +3, +2, +1 and 0. Where PBEsol left other forms near the best there, the lowest few were relaxed in r²SCAN too. Last, seven in PBEsol began from the best structure of a nearby charge. That stage, with its finds carried to nearby charges, lowered the first supercell's own state by 0.18 eV at +3. Since the first supercell's size can decide between close structures, four more of them, at charges of +3 and +2, were relaxed in r²SCAN in a larger one too. So was one that came of relaxing a winner's structure at a nearby charge in the first supercell, at a charge of +2. For the charge +3 such a structure lies 0.36 eV (4% of HSE06's gap) below the earlier choice there, and 0.33 eV below it in the first supercell. It takes that one's place in both cells. For the charge +2 such a structure lies 0.16 eV (2% of HSE06's gap) below the earlier choice there, and 0.39 eV below it in the first supercell. It began from a structure that had won at +3, and takes the earlier one's place in both cells. A structure that was replaced didn't go on to the hybrids, in which it could be the lower. Its best at +6 was so far from stable in PBEsol that it was taken no further.", "An electron that might trap itself beside it wasn't sought.", "Only the nearest neighbours are listed, so longer bonds may be left out.", "Every value leaves out spin–orbit coupling, which in r²SCAN hardly changes the host's gap.", "The host was relaxed with its symmetry kept. On a coarser k-mesh that both codes took, VASP's gap with the supercell's PAW files differs from our DFT code's in HSE06 by −0.035 eV (−0.4%), and in DD-RSH-CAM by −0.087 eV (−0.6%). The conduction-band bottom is set by our DFT code's gap, so depths below it from VASP's cells would change by as much against VASP's own.", "DD-RSH-CAM's share of exact exchange comes from the electronic permittivity in r²SCAN, and wasn't made self-consistent. Fitted to the screening in the random-phase approximation on r²SCAN's bands, its inverse range is 1.53 Å⁻¹.", "The search can still miss a lower structure. In 91 settled defects of a random sample, twelve further random starting structures at each charge that they held lowered the least energy at some Fermi level by over 0.1 eV in 11, in r²SCAN's first supercell. The median of those falls was 0.4 eV (17% of the gap), and the largest 1.9 eV. Counting unstable charges too, 27 of 424 states fell by over 0.1 eV. This record's values include no such further random structures.", "At a charge of +3, the stage with random starts replaced the search's earlier state, for a gain of under 0.5 eV. That earlier state may not have gone on to any larger supercell or hybrid, where it could be the lower. ", "To scale any error here, 0.1 eV is 1.1% of this crystal's gap in HSE06. The tests and other runs of ours that the methods' notes cite mostly used earlier builds of the programs."], "on r²SCAN": ["Aligned by the mean electrostatic potential, HSE06's valence-band top lies 1.13 eV below r²SCAN's, and its conduction-band bottom 0.29 eV above r²SCAN's, whose gap is 8.05 eV with the supercell's settings. Unless it is said below, a deep level stays put while those edges move, so its depth changes by that edge's shift.", "With r²SCAN, VASP also relaxed the states that are stable or nearly so in a larger supercell, of 192 atoms whose images lie 13.1 Å apart, and corrected them likewise. That changed their energies by +0.63 eV at +4, +0.35 eV at +3, +0.32 eV at +2, +0.06 eV at +1 and +0.02 eV at 0. The results include those changes, while the structures and the relaxation that follows a capture are the first cell's. Any other charge takes the change of the nearest one that was repeated, or of that one's earlier structure where the larger cell chose another. Counting from the valence-band top, and with the structures that the larger cell chose, the first cell alone gave (+4/+2) at 0.81 eV; (+2/+1) at 1.96 eV; (+1/0) at 2.39 eV. A still larger cell might move (+4/+3) and (+2/+1) by up to as much again, either way.", "At a charge of 0, it has 3 Mg at 2.33 to 2.38 Å and 1 F at 2.81 Å, where F had 3 Mg at 1.99 Å and 1 F at 2.57 Å. At a charge of +1, with one unpaired electron and 72% of the atoms' spin on one Br, it has 3 Mg at 2.38 to 2.48 Å and 7 F at 2.80 to 2.87 Å, where F had 3 Mg at 1.99 Å and 7 F at 2.57 to 2.81 Å. At a charge of +2, it has 2 F at 1.88 to 1.99 Å, where F had 3 Mg at 1.99 Å (of which 3 Mg are now 2.92 to 3.63 Å away), and lies 2.1 Å off the site, and one Mg atom has moved 1.9 Å away from the defect's site. At a charge of +3, with one unpaired electron and 60% of the atoms' spin on one Br, it has 2 F at 1.84 to 1.93 Å, where F had 3 Mg at 1.99 Å (of which 3 Mg are now 3.25 to 3.69 Å away), and lies 2.1 Å off the site, and one Mg atom has moved 2.0 Å away from the defect's site. At a charge of +4, it has 4 F at 1.83 to 1.98 Å, where F had 3 Mg at 1.99 Å (of which 3 Mg are now 3.22 to 3.78 Å away), and lies 1.4 Å off the site, and one F atom has moved 2.5 Å towards the defect's site.", "At a charge of +1 the defect can capture an electron from the conduction-band bottom, which frees 7.11 eV. The atoms then move, by 1.8 amu^½ Å in mass-weighted distance, and give 1.38 eV to phonons, so the emission peaks at 5.73 eV. Of that relaxation, 0.66 eV is the correction for the cell's size, mostly for the ions' polarisation beyond it. The motion and its forces are only those within the cell. By the forces that set off that motion, the phonons' mean energy is 58 meV, and so the Huang–Rhys factor is 24. That makes the band 0.66 eV wide at half its height in the cold, and 0.74 eV at 300 K. The two states' parabolas cross 6.0 eV up, which is the classical barrier to capture without light. Any error in HSE06's gap passes into these energies. Stiff modes rule the phonons' mean energy, so the Huang–Rhys factor is a lower bound. In our tests of an earlier version of this method in GaN, emission peaks were 0.15 to 0.9 eV too low, or 4 to 26% of its gap.", "At a charge of +6 at least one starting structure didn't settle, or moved atoms too far out for this cell, and is left out.", "With the Fermi level at the valence-band top, the formation energy is −1.71 eV at a charge of +5. By these runs that charge is never stable, and in a larger cell the defect may not keep it.", "Br₂ and F₂ are taken as no richer than at 1000 K and 1 bar, and all else is at 0 K. With the Fermi level less than 0.84 eV above the valence-band top its energy is below zero, so it would form until it had pushed the Fermi level back.", "The size correction reaches 5.7 eV in the first supercell, so the energy at a charge of +4, +3 and +2 is less sure. The level (+4/+3) lies inside r²SCAN's own valence band, and would leave the gap if it moved with that edge to HSE06's. The level (+3/+2) lies inside r²SCAN's own valence band, and would leave the gap if it moved with that edge to HSE06's. By this method, the last hole at a charge of +4 and +3 is bound hardly more deeply, if at all, than one that traps itself in the perfect crystal, which gains 1.42 eV with its self-interaction avoided. So it may belong or pass to the host, and those charges may not be stable. The charge +3 is stable by only 0.11 eV, which is within this method's error, so it may not be stable at all. HSE06 often makes so wide a gap too narrow, by a few tenths of an eV or, in the widest, by over 2 eV, so levels may lie further from one edge or both than is given, and one just inside the true gap may be missed. The edges' error also passes into the formation energies of charged states, and of those with a shallow or localised carrier.", "The chemical potentials rest on energies at 0 K in r²SCAN, by our DFT code, of the elements, the host and any competing phases, each relaxed within its symmetry and searched for lower magnetic states in small cells. Those phases were picked from lists of known and predicted crystals by earlier calculations and learned potentials' estimates, so one may have been missed. Unmeasured cells that seem to be only the host with a little of the guest weren't counted.", "The formation energy depends only on the difference between the two chemical potentials, and other pairs may give the same.", "At a charge of +2 and +3 it has moved so far that it is really an interstitial beside a vacancy."], "on HSE06": ["Our DFT code then relaxed the perfect cell and seven of the defect's structures in HSE06, on the same lattice. The perfect cell's atoms hardly moved. The valence-band top and the gap of 9.47 eV are HSE06's by our DFT code for the crystal's own cell, whose atoms were relaxed likewise, but on a k-mesh and with its symmetry kept. That hardly changed the gap.", "At each structure's end our DFT code searched for a lower electronic state, with the net spin free. The atoms were held in that search, so it can miss a state that is lower only once they have moved. For the states that count it found none more than 0.03 eV lower.", "At a charge of +5 the defect was also relaxed from the structure and spin that it has in DD-RSH-CAM, which gave no clearly lower state that it holds tightly.", "With r²SCAN, VASP also relaxed the states that are stable or nearly so in a larger supercell, of 192 atoms whose images lie 13.1 Å apart, and corrected them likewise. That changed their energies by +0.63 eV at +4, +0.35 eV at +3, +0.32 eV at +2, +0.06 eV at +1 and +0.02 eV at 0. HSE06 wasn't run in that cell, and its energies at those charges are given the same changes. A still larger cell might move a level by up to as much again, either way. Any other charge takes the change of the nearest one that was repeated, or of that one's earlier structure where the larger cell chose another.", "As the Fermi level rises through the gap, the defect's charge goes from +4 to +3, then +2, then +1, then 0. (+4/+3) lies 0.70 eV above the valence-band top and 8.76 eV below the conduction-band bottom. (+3/+2) lies 0.72 eV above the valence-band top and 8.75 eV below the conduction-band bottom. (+2/+1) lies 1.96 eV above the valence-band top and 7.51 eV below the conduction-band bottom. (+1/0) lies 2.31 eV above the valence-band top and 7.15 eV below the conduction-band bottom. No negative state was found to be stable in the gap.", "Counting from the valence-band top, the study from r²SCAN's energies, in the same gap, has (+4/+3) at 0.54 eV; (+3/+2) at 0.76 eV; (+2/+1) at 1.70 eV; (+1/0) at 2.36 eV.", "At a charge of 0, it has 3 Mg at 2.33 to 2.38 Å and 1 F at 2.81 Å, where F had 3 Mg at 1.99 Å and 1 F at 2.57 Å. At a charge of +1, with one unpaired electron and 78% of the atoms' spin on one Br, it has 3 Mg at 2.39 to 2.48 Å and 9 F at 2.78 to 2.90 Å, where F had 3 Mg at 1.99 Å and 9 F at 2.57 to 2.81 Å. At a charge of +2, it has 2 F at 1.87 to 1.97 Å, where F had 3 Mg at 1.99 Å (of which 3 Mg are now 2.93 to 3.65 Å away), and lies 2.1 Å off the site, and one Mg atom has moved 1.9 Å away from the defect's site. At a charge of +3, with one unpaired electron and 64% of the atoms' spin on one Br, it has 2 F at 1.81 to 1.90 Å, where F had 3 Mg at 1.99 Å (of which 3 Mg are now 3.23 to 3.73 Å away), and lies 2.1 Å off the site, and one Mg atom has moved 2.0 Å away from the defect's site. At a charge of +4, it has 4 F at 1.82 to 1.96 Å, where F had 3 Mg at 1.99 Å (of which 3 Mg are now 3.21 to 3.78 Å away), and lies 1.4 Å off the site, and one F atom has moved 2.5 Å towards the defect's site.", "The defect's own relaxation in HSE06 gained 0.07 eV at +5, 0.03 eV at +4, 0.05 eV at +3, 0.01 eV at +2, 0.01 eV at +1 and 0.00 eV at 0.", "At a charge of +1 the defect can capture an electron from the conduction-band bottom, which frees 7.15 eV. The atoms then move, by 1.9 amu^½ Å in mass-weighted distance, and give 1.46 eV to phonons, so the emission peaks at 5.69 eV. Of that relaxation, 0.67 eV is the correction for the cell's size, mostly for the ions' polarisation beyond it. The motion and its forces are only those within the cell. By the forces that set off that motion, the phonons' mean energy is 57 meV, and so the Huang–Rhys factor is 26. That makes the band 0.68 eV wide at half its height in the cold, and 0.76 eV at 300 K. The two states' parabolas cross 5.5 eV up, which is the classical barrier to capture without light. Any error in HSE06's gap passes into these energies. Stiff modes rule the phonons' mean energy, so the Huang–Rhys factor is a lower bound. This hybrid's light, as it's calculated here, wasn't checked against measurement.", "At a charge of +6 at least one starting structure didn't settle, or moved atoms too far out for this cell, and is left out.", "The charge +3 is stable by only 0.01 eV, which is within this method's error, so it may not be stable at all. In the study in r²SCAN, the last hole at a charge of +4 and +3 is bound hardly more deeply, if at all, than one that traps itself in the perfect crystal, which gains 1.42 eV with its self-interaction avoided. So it may belong or pass to the host, and those charges may not be stable. HSE06 often makes so wide a gap too narrow, by a few tenths of an eV or, in the widest, by over 2 eV, so levels may lie further from one edge or both than is given, and one just inside the true gap may be missed.", "At a charge of +2 and +3 it has moved so far that it is really an interstitial beside a vacancy."], "on DD-RSH-CAM": ["Our DFT code then relaxed the perfect cell and six of the defect's structures in DD-RSH-CAM, on the same lattice. The perfect cell's atoms moved by up to 0.01 Å, which gained 0.03 eV, and the defect's structures were given the same moves beforehand. The valence-band top and the gap of 14.21 eV are DD-RSH-CAM's by our DFT code for the crystal's own cell, whose atoms were relaxed likewise, but on a k-mesh and with its symmetry kept. That widened the gap by 0.01 eV. DD-RSH-CAM's share of exact exchange falls from 100% at short range to 51% at long range, which is the inverse of the crystal's electronic permittivity, and is half way between at 0.3 Å.", "At each structure's end our DFT code searched for a lower electronic state, with the net spin free. The atoms were held in that search, so it can miss a state that is lower only once they have moved. For the states that count it found none more than 0.03 eV lower.", "With r²SCAN, VASP also relaxed the states that are stable or nearly so in a larger supercell, of 192 atoms whose images lie 13.1 Å apart, and corrected them likewise. That changed their energies by +0.63 eV at +4, +0.35 eV at +3, +0.32 eV at +2, +0.06 eV at +1 and +0.02 eV at 0. DD-RSH-CAM wasn't run in that cell, and its energies at those charges are given the same changes. A still larger cell might move a level by up to as much again, either way. Any other charge takes the change of the nearest one that was repeated, or of that one's earlier structure where the larger cell chose another.", "As the Fermi level rises through the gap, the defect's charge goes from +5 to +4, then +2, then +1, then 0. (+5/+4) lies 1.43 eV above the valence-band top and 12.79 eV below the conduction-band bottom. (+4/+2) lies 3.73 eV above the valence-band top and 10.48 eV below the conduction-band bottom. It takes more than one electron at once, but there the charge +3 lies 0.10 eV higher, so near that a negative U isn't shown. (+2/+1) lies 5.18 eV above the valence-band top and 9.04 eV below the conduction-band bottom. (+1/0) lies 5.41 eV above the valence-band top and 8.80 eV below the conduction-band bottom. No negative state was found to be stable in the gap.", "Counting from the valence-band top, the study from r²SCAN's energies, in HSE06's gap of 9.5 eV, has (+4/+3) at 0.54 eV; (+3/+2) at 0.76 eV; (+2/+1) at 1.70 eV; (+1/0) at 2.36 eV. That puts (+4/+3) 8.93 eV, (+3/+2) 8.71 eV, (+2/+1) 7.76 eV and (+1/0) 7.11 eV below HSE06's conduction-band bottom.", "At a charge of 0, it has 3 Mg at 2.33 to 2.38 Å and 1 F at 2.81 Å, where F had 3 Mg at 1.99 Å and 1 F at 2.56 Å. At a charge of +1, with one unpaired electron and 85% of the atoms' spin on one Br, it has 3 Mg at 2.41 to 2.49 Å and 9 F at 2.78 to 2.90 Å, where F had 3 Mg at 1.99 Å and 9 F at 2.56 to 2.81 Å. At a charge of +2, it has 2 F at 1.82 to 1.94 Å, where F had 3 Mg at 1.99 Å (of which 3 Mg are now 2.93 to 3.70 Å away), and lies 2.1 Å off the site, and one Mg atom has moved 1.9 Å away from the defect's site. At a charge of +4, it has 4 F at 1.77 to 2.01 Å, where F had 3 Mg at 1.99 Å (of which 3 Mg are now 3.22 to 3.81 Å away), and lies 1.4 Å off the site, and one F atom has moved 2.6 Å towards the defect's site. At a charge of +5, with one unpaired electron and 48% of the atoms' spin on one Br, it has 4 F at 1.72 to 1.78 Å, where F had 3 Mg at 1.99 Å (of which 3 Mg are now 3.13 to 3.97 Å away), and lies 1.4 Å off the site, and one F atom has moved 2.6 Å towards the defect's site.", "The defect's own relaxation in DD-RSH-CAM gained 0.80 eV at +5, 0.40 eV at +4, 0.26 eV at +3, 0.17 eV at +2, 0.02 eV at +1 and 0.02 eV at 0.", "At a charge of +1 the defect can capture an electron from the conduction-band bottom, which frees 8.80 eV. The atoms then move, by 1.9 amu^½ Å in mass-weighted distance, and give 1.54 eV to phonons, so the emission peaks at 7.26 eV. Of that relaxation, 0.69 eV is the correction for the cell's size, mostly for the ions' polarisation beyond it. The motion and its forces are only those within the cell. By the forces that set off that motion, the phonons' mean energy is 60 meV, and so the Huang–Rhys factor is 26. That makes the band 0.71 eV wide at half its height in the cold, and 0.79 eV at 300 K. The two states' parabolas cross 8.5 eV up, which is the classical barrier to capture without light. Any error in DD-RSH-CAM's gap passes into these energies. Stiff modes rule the phonons' mean energy, so the Huang–Rhys factor is a lower bound. This hybrid's light, as it's calculated here, wasn't checked against measurement.", "At a charge of +6 at least one starting structure didn't settle, or moved atoms too far out for this cell, and is left out. At a charge of +5 the correction for the cell's size is 8.0 eV. It takes the charge as a point, and hasn't been tested here at so high a charge, so what rests on that state is less sure than usual.", "The charge +1 is stable by only 0.12 eV, which is within this method's error, so it may not be stable at all. In the study in r²SCAN, the last hole at a charge of +5 and +4 is bound hardly more deeply, if at all, than one that traps itself in the perfect crystal, which gains 1.42 eV with its self-interaction avoided. So it may belong or pass to the host, and those charges may not be stable. In our tests on seven alkali halides, DD-RSH-CAM's gap was within 0.45 eV of the measured one in five, and 0.8 and 1.3 eV too wide in the two fluorides. So this gap may be too wide, and levels may lie nearer one edge or both than is given.", "At a charge of +2 it has moved so far that it is really an interstitial beside a vacancy."]}, "run_times": ["HSE06 single point, with a search for lower states, in our DFT code, 2 runs (78 atoms): 127 to 225 s each on 8 vCPUs (AMD EPYC, Intel Xeon).", "HSE06 relaxation, with a search for lower states, in our DFT code, 8 runs (78 atoms): 119 to 6,349 s each on 8 vCPUs (AMD EPYC, Intel Xeon).", "HSE06 band edges of the host in our DFT code (6 atoms): 5 s on 16 vCPUs (AMD EPYC).", "HSE06 relaxation of the host's own cell in our DFT code (6 atoms): 10 s on 8 vCPUs (AMD EPYC).", "HSE06 band edges of the host in our DFT code (6 atoms): 11 s on 8 vCPUs (AMD EPYC).", "DD-RSH-CAM single point, with a search for lower states, in our DFT code, 2 runs (78 atoms): 546 to 556 s each on 8 vCPUs (AMD EPYC, Intel Xeon).", "DD-RSH-CAM relaxation, with a search for lower states, in our DFT code, 8 runs (78 atoms): 270 to 2,699 s each on 8 vCPUs (AMD EPYC, Intel Xeon).", "DD-RSH-CAM band edges of the host in our DFT code (6 atoms): 10 s on 16 vCPUs (AMD EPYC).", "DD-RSH-CAM relaxation of the host's own cell in our DFT code (6 atoms): 80 s on 8 vCPUs (Intel Xeon).", "DD-RSH-CAM band edges of the host in our DFT code (6 atoms): 14 s on 8 vCPUs (AMD EPYC).", "HSE06 single point of a reference in our DFT code, 2 runs (2 to 4 atoms): 5 to 15 s each on 8 vCPUs (AMD EPYC).", "r²SCAN single point, with a search for lower states, in our DFT code, 6 runs (78 atoms): 30 to 113 s each on 8 vCPUs (AMD EPYC, Intel Xeon).", "r²SCAN single point of a reference in our DFT code, 2 runs (2 to 4 atoms): 4 to 5 s each on 8 vCPUs (AMD EPYC, Intel Xeon).", "G₀W₀ of the host in our DFT code (6 atoms): 6 s on 16 vCPUs (AMD EPYC).", "G₀W₀ of a doped supercell in our DFT code, 3 runs (78 atoms): 48 to 349 s each on 16 vCPUs (AMD EPYC, Intel Xeon)."]}